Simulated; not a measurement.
{"formula": "Ba6Al4(B6O13)(B6O14)(BO3)2", "space_group": "P-1", "property": "relaxed structure and ground state", "method": {"name": "r²SCAN", "program": "VASP 6.6.1", "in_general": "The crystal is relaxed with density functional theory in VASP, a plane-wave PAW code, using r²SCAN, a meta-GGA functional, with spin. DFT starts from a learned potential's guess (PET-MAD or PET-OMat) where that lies near the starting structure, and from the starting structure too where the guess goes far. A few collinear magnetic orders are tried wherever a moment survives, and the relaxation keeps the starting symmetry unless such an order lowers it. All this is at 0 K, for perfectly ordered crystals, without zero-point energy, spin–orbit coupling, a Hubbard U or long-range dispersion forces. VASP gives the energies, forces and stresses, and our own optimiser moves the atoms and the cell, with the stress corrected for the finite cutoff."}, "values": {"volume_Å3_per_atom": 12.56, "density_g_per_cm3": 3.74, "formation_energy_eV_per_atom": -2.96, "cohesive_energy_eV_per_atom": 6.56, "band_gap_eV": 5.15, "least_direct_gap_eV": 5.15, "magnetic_order": "none"}, "structure": {"cell": {"a": 7.024, "b": 13.928, "c": 14.754, "alpha": 86.62, "beta": 89, "gamma": 83.49}, "sites": [["Ba", "2i", 0.0437, 0.1459, 0.243], ["Ba", "2i", 0.0523, 0.6398, 0.2419], ["Ba", "2i", 0.2092, 0.9045, 0.4536], ["Ba", "2i", 0.2161, 0.4082, 0.4529], ["Ba", "2i", 0.4267, 0.8864, 0.175], ["Ba", "2i", 0.4379, 0.3909, 0.1715], ["Al", "2i", 0.0503, 0.5923, 0.9662], ["Al", "2i", 0.0617, 0.1788, 0.9576], ["Al", "2i", 0.2809, 0.6421, 0.627], ["Al", "2i", 0.2881, 0.1407, 0.6279], ["B", "2i", -0.0017, 0.6093, 0.7705], ["B", "2i", 0.0101, 0.1151, 0.7738], ["B", "2i", 0.1562, 0.6713, 0.4452], ["B", "2i", 0.1604, 0.1695, 0.4469], ["B", "2i", 0.2303, 0.3666, 0.9333], ["B", "2i", 0.2539, 0.8622, 0.9246], ["B", "2i", 0.414, 0.4459, 0.6482], ["B", "2i", 0.4189, 0.1179, 0.0349], ["B", "2i", 0.4252, 0.6255, 0.0351], ["B", "2i", 0.4272, 0.9446, 0.6484], ["B", "2i", 0.4289, 0.7239, 0.3393], ["B", "2i", 0.4294, 0.227, 0.339], ["B", "2i", 0.4745, 0.3729, 0.8033], ["B", "2i", 0.4974, 0.1266, 0.1995], ["O", "2i", 0.0461, 0.3657, 0.1409], ["O", "2i", 0.0471, 0.8447, 0.143], ["O", "2i", 0.0701, 0.8566, 0.9471], ["O", "2i", 0.0702, 0.5942, 0.4249], ["O", "2i", 0.0794, 0.0921, 0.4225], ["O", "2i", 0.0795, 0.303, 0.9644], ["O", "2i", 0.0931, 0.9489, 0.2614], ["O", "2i", 0.1082, 0.4495, 0.2709], ["O", "2i", 0.1168, 0.4607, 0.95], ["O", "2i", 0.1442, 0.655, 0.7269], ["O", "2i", 0.1657, 0.1519, 0.7315], ["O", "2i", 0.1635, 0.1962, 0.5355], ["O", "2i", 0.1717, 0.7015, 0.5319], ["O", "2i", 0.2268, 0.7291, 0.3738], ["O", "2i", 0.2339, 0.2309, 0.3798], ["O", "2i", 0.2876, 0.6249, 0.9725], ["O", "2i", 0.2949, 0.1173, 0.9663], ["O", "2i", 0.2918, 0.3503, 0.8413], ["O", "2i", 0.3095, 0.8593, 0.8356], ["O", "2i", 0.3428, 0.5225, 0.5931], ["O", "2i", 0.3513, 0.0209, 0.5947], ["O", "2i", 0.3725, 0.1033, 0.1245], ["O", "2i", 0.3953, 0.5989, 0.1253], ["O", "2i", 0.3912, 0.8715, 0.9897], ["O", "2i", 0.3983, 0.3503, 0.9942], ["O", "2i", 0.4067, 0.2104, 0.2411], ["O", "2i", 0.4201, 0.7071, 0.2416], ["O", "2i", 0.4431, 0.854, 0.6162], ["O", "2i", 0.451, 0.357, 0.6123], ["O", "2i", 0.4466, 0.4587, 0.7379], ["O", "2i", 0.4867, 0.9582, 0.7351], ["O", "2i", 0.495, 0.8162, 0.3527], ["O", "2i", 0.4995, 0.6817, 0.6515]], "relaxed_in": "r²SCAN", "starting_structure": "a measured one from the Crystallography Open Database", "before_relaxation": {"space_group": "P-1", "cell": {"a": 7.007, "b": 13.88, "c": 14.702, "alpha": 86.48, "beta": 88.99, "gamma": 83.46}, "sites": [["Ba", "2i", 0.0414, 0.1458, 0.2423], ["Ba", "2i", 0.0496, 0.6409, 0.242], ["Ba", "2i", 0.2122, 0.9055, 0.4539], ["Ba", "2i", 0.2159, 0.408, 0.4531], ["Ba", "2i", 0.428, 0.8879, 0.175], ["Ba", "2i", 0.4365, 0.3904, 0.172], ["Al", "2i", 0.0504, 0.5927, 0.965], ["Al", "2i", 0.0606, 0.1786, 0.9574], ["Al", "2i", 0.2824, 0.6418, 0.6267], ["Al", "2i", 0.2862, 0.1408, 0.6279], ["B", "2i", 0.0008, 0.6096, 0.7693], ["B", "2i", 0.009, 0.1146, 0.7731], ["B", "2i", 0.1579, 0.671, 0.4459], ["B", "2i", 0.1603, 0.1692, 0.4467], ["B", "2i", 0.2328, 0.3674, 0.932], ["B", "2i", 0.2532, 0.8631, 0.9257], ["B", "2i", 0.4165, 0.4451, 0.6478], ["B", "2i", 0.4184, 0.1189, 0.0344], ["B", "2i", 0.4239, 0.6253, 0.0346], ["B", "2i", 0.4251, 0.9444, 0.6487], ["B", "2i", 0.4297, 0.7249, 0.3384], ["B", "2i", 0.431, 0.2268, 0.3397], ["B", "2i", 0.4791, 0.3731, 0.8033], ["B", "2i", 0.4978, 0.1275, 0.1992], ["O", "2i", 0.0455, 0.3628, 0.1416], ["O", "2i", 0.0495, 0.8474, 0.1429], ["O", "2i", 0.0704, 0.8541, 0.9475], ["O", "2i", 0.0718, 0.5944, 0.4251], ["O", "2i", 0.0781, 0.0927, 0.4229], ["O", "2i", 0.0804, 0.3062, 0.963], ["O", "2i", 0.0959, 0.9496, 0.2626], ["O", "2i", 0.1057, 0.45, 0.2699], ["O", "2i", 0.1167, 0.4602, 0.9514], ["O", "2i", 0.1481, 0.6542, 0.7271], ["O", "2i", 0.1618, 0.1524, 0.731], ["O", "2i", 0.1637, 0.197, 0.5353], ["O", "2i", 0.1713, 0.7014, 0.5326], ["O", "2i", 0.2299, 0.7291, 0.3744], ["O", "2i", 0.2335, 0.2306, 0.3796], ["O", "2i", 0.2888, 0.6241, 0.9712], ["O", "2i", 0.2939, 0.117, 0.9666], ["O", "2i", 0.2939, 0.3541, 0.84], ["O", "2i", 0.3095, 0.8564, 0.8363], ["O", "2i", 0.3438, 0.5227, 0.5926], ["O", "2i", 0.3489, 0.0215, 0.5949], ["O", "2i", 0.373, 0.1035, 0.1245], ["O", "2i", 0.3898, 0.5997, 0.1251], ["O", "2i", 0.3916, 0.869, 0.9908], ["O", "2i", 0.3989, 0.3515, 0.9935], ["O", "2i", 0.407, 0.2103, 0.2415], ["O", "2i", 0.4196, 0.7079, 0.2417], ["O", "2i", 0.4431, 0.8547, 0.616], ["O", "2i", 0.448, 0.356, 0.6131], ["O", "2i", 0.4587, 0.4586, 0.7366], ["O", "2i", 0.4843, 0.9577, 0.7363], ["O", "2i", 0.4966, 0.8169, 0.3523], ["O", "2i", 0.4998, 0.6813, 0.6508]]}}, "measured": ["The calculation began from the structure of COD 1560698 (Chen et al., Journal of Solid State Chemistry, 2016, doi:10.1016/j.jssc.2016.10.014)."], "notes_on_the_results": {"notes": ["Relaxed Ba₆Al₄(B₆O₁₃)(B₆O₁₄)(BO₃)₂: space group P-1, 114 atoms in the primitive cell, 12.56 Å³ per atom, 3.74 g/cm³", "Neighbours: Ba1 and Ba2 have 9 O at 2.64 to 3.33 Å [1 more O at 3.46 to 3.51 Å]. Ba3 and Ba4 have 10 O at 2.68 to 3.42 Å [more O from 3.90 Å]. Ba5 has 9 O at 2.64 to 3.18 Å [1 more O at 3.66 Å]. Ba6 has 9 O (8 at 2.69 to 2.92 and 1 at 3.30 Å) [1 more O at 3.73 Å]. Al1 has 5 O at 1.77 to 1.96 Å. Al2, Al3 and Al4 have 4 O at 1.73 to 1.77 Å [AlO₄ tetrahedron, angles 103 to 117°]. B1, B2, B3, B4, B6, B7, B8, B9 and B10 have 3 O at 1.34 to 1.41 Å. B5, B11, B12, B13 and B14 have 4 O at 1.43 to 1.50 Å. O1, O20 and O21 have 1 B at 1.35 to 1.39 Å, 1 Al at 1.77 Å (B–O–Al 125 to 133°) and 2 Ba (1 at 2.86 to 2.97 and 1 at 3.33 to 3.42 Å). O2, O10, O11, O12 and O13 have 1 B at 1.38 to 1.41 Å, 1 Al at 1.73 to 1.75 Å (B–O–Al 130 to 137°) and 2 Ba at 2.85 to 3.30 Å. O3, O16 and O17 have 1 B at 1.34 to 1.35 Å, 1 Al at 1.75 to 1.78 Å (B–O–Al 127 to 139°) and 1 Ba at 2.83 to 2.93 Å. O4, O5, O7 and O8 have 1 B at 1.34 to 1.35 Å and 3 Ba at 2.64 to 2.97 Å. O6 has 1 B at 1.50 Å, 2 Al at 1.76 and 1.96 Å and 1 Ba at 3.23 Å. O9 has 1 B at 1.49 Å and 2 Al at 1.87 Å. O14, O15, O22, O23, O26 and O27 have 2 B at 1.37 to 1.50 Å (120 to 130° apart) and 2 Ba at 2.64 to 3.05 Å. O18, O19, O24, O25, O28, O29, O30 and O31 have 2 B at 1.36 to 1.49 Å (117 to 125° apart) and 1 Ba at 2.72 to 2.94 Å. O32 and O33 have 1 B at 1.43 to 1.44 Å, 1 Al at 1.73 to 1.74 Å (B–O–Al 136 to 137°) and 2 Ba at 2.70 to 2.77 Å. The shortest Al–Al distance is 2.86 Å, Ba–B 3.15 Å and Ba–Al 3.54 Å.", "Formation energy: −2.960 eV per atom, from bcc Ba (space group Im-3m), fcc Al (space group Fm-3m), α-rhombohedral B (space group R-3m) and O₂ molecules.", "Magnetism: no moments survive from a start with parallel spins.", "Band gap (r²SCAN): 5.15 eV, direct, at Γ."]}, "run_times": {"this_calculation": ["The learned potential PET-MAD, first guess at the structure, which DFT may not use (114 atoms): 1.8 min on 4 vCPUs (AMD EPYC).", "VASP, r²SCAN single point (114 atoms, 4 k-points, spin-polarised, light settings): 54 min on 16 vCPUs (AMD EPYC).", "VASP, r²SCAN single point (114 atoms, 16 k-points): 39 min on 32 vCPUs (Intel Xeon).", "The learned potential PET-OMat, finite-difference Hessian to precondition DFT's relaxation (114 atoms): 84 s on 4 vCPUs (AMD EPYC).", "VASP, r²SCAN relaxation (114 atoms, 4 k-points, 4 steps): 47 min on 32 vCPUs (Intel Xeon).", "VASP, r²SCAN single point with band energies (114 atoms, 8 k-points, bands at 49 k-points): 2.0 h on 32 vCPUs (Intel Xeon).", "Together these used 124 vCPU-hours."]}}